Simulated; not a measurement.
{"formula": "ScZnGe2", "space_group": "I4/mmm", "property": "plasma frequency and Fermi velocity", "method": {"name": "r²SCAN", "program": "The DFT code and BoltzTraP2 26.3.1", "known_error": "In our tests on 28 metals, its plasma frequencies missed the measured ones by 13% in the median and were mostly too high, most of all in the magnets Fe and FeSn, at 1.7 and 2.6 times the measured."}, "notes": ["BoltzTraP2 interpolated the bands from 387 irreducible k-points. The sums over the Fermi surface are at 300 K, without spin–orbit coupling. The plasma frequency is Drude's, unscreened. All electrons are taken to have one mean free path λ, which isn't calculated. Correlations that make electrons heavier are left out."], "structure": {"cell": {"a": 3.898, "c": 18.15}, "sites": [["Sc", "4e", 0, 0, 0.1152], ["Zn", "4d", 0, 0.5, 0.25], ["Ge", "4c", 0, 0.5, 0], ["Ge", "4e", 0, 0, 0.3465]], "relaxed_in": "r²SCAN", "starting_structure": "a calculated one from the Alexandria database"}, "values": {"plasma_frequency_eV": 5.19, "rms_fermi_velocity_1e5_m_per_s": 7.9, "resistivity_times_mean_free_path_1e-16_ohm_m2": 15.6, "lowest_plasma_frequency_eV": 4.44, "highest_plasma_frequency_eV": 5.53, "resistivity_times_mean_free_path_along_best_axis_1e-16_ohm_m2": 14.5, "resistivity_times_mean_free_path_along_worst_axis_1e-16_ohm_m2": 18.4}, "ground_state": {"method": "r²SCAN", "program": "dft", "energy_above_hull_meV_per_atom": 49, "magnetic_order": "none"}, "notes_on_the_results": {"notes": ["The plasma frequency is 5.53 eV in the ab plane and 4.44 along c, with a root mean square of 5.19. On their own k-mesh, these sums have 0.28 states per eV and atom at the Fermi level.", "The resistivity times λ is 14.5 × 10⁻¹⁶ Ω m² in the ab plane and 18.4 along c, with a harmonic mean of 15.6."]}, "run_times": {"this_property": ["r²SCAN single point with band energies, 2 runs (8 atoms, 400 k-points): 14 s (bands at 157 k-points) and 15 s (bands at 65 k-points) on 4 vCPUs (AMD EPYC).", "r²SCAN single point with band energies, 3 runs (8 atoms, 400 k-points): from 8 s (bands at 387 k-points) to 14 s (bands at 320 k-points) on 16 vCPUs (AMD EPYC), summing to 33 s.", "BoltzTraP2, band interpolation and Boltzmann transport, 3 runs (8 atoms, 4 bands): from 8 s (65 irreducible k-points) to 10 s (387 irreducible k-points) on 4 vCPUs (AMD EPYC), summing to 27 s.", "Together these used 13 vCPU-minutes."]}}